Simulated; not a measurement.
{"formula": "RhPt2Zn8", "space_group": "Immm", "property": "optical response and colour of a metal", "method": {"name": "r²SCAN", "program": "dft", "known_error": "In our tests on 21 metals, its reflectance near 633 nm missed the measured one by 4 percentage points in the median, but by 19 to 28 in copper, TiN and AuAl₂, and in an earlier test by 38 in VN."}, "notes": ["The spectrum is that of independent particles, without local fields or spin–orbit coupling. The free electrons' damping isn't calculated, but taken as 0.1 eV. The transitions between bands are smeared by 0.1 eV, and their lifetimes, which would smooth peaks and dips, are left out.", "A reflectance is a flat surface's at normal incidence, and the colour is that of its mirror reflection in daylight. They and ε are means over polarisations. The film is free-standing and has that mean ε, and the sunlight is AM1.5G. The sphere is far smaller than the wavelength, and a value for a range is a mean over photon energy.", "The lowest plasmon is taken as the first energy at which ε₁ rises through zero with an ε₂ under 2, or under 5 if that zero is sharp. The strongest peak of energy loss can lie far higher. Over 8 eV ε₁ often grazes zero, so the plasmon can be many eV wide, and another zero could have counted. Its energy hasn't been tested against measurement."], "values": {"unscreened_plasma_energy_of_free_electrons_eV": 5.65, "least_unscreened_plasma_energy_over_polarisations_eV": 4.01, "polarisation_of_plasmon_and_onset": "along a", "lowest_plasmon_eV": 13.79, "interband_onset_eV": null, "reflectance_percent": {"450 nm": 47, "550 nm": 55, "633 nm": 59, "650 nm": 61}, "permittivity_at_633_nm": {"ε1": -4.4, "ε2": 16}, "interband_ε2": {"0.5 eV": 66, "0.75 eV": 39, "1 eV": 20, "1.25 eV": 19, "1.5 eV": 18, "2 eV": 15, "3 eV": 12, "5 eV": 8.3}, "plasmonic_quality_−ε1/ε2_at_633_nm": 0.28, "colour_CIELAB": {"L*": 79, "a*": 0, "b*": 7, "C*": 7}, "sunlight_absorbed_by_an_opaque_piece_percent": 37, "daylight_through_a_10_nm_film_percent": 30, "width_of_hyperbolic_range_eV": 0.0, "absorption_of_a_small_sphere_in_water_um2_per_um3": {"400 to 700 nm": 19, "700 to 1350 nm": 5.1}, "mean_interband_ε2_from_800_to_2500_nm": 29}, "structure": {"cell": {"a": 4.131, "b": 6.857, "c": 11.157}, "sites": [["Rh", "2a", 0, 0, 0], ["Pt", "4i", 0, 0, 0.2937], ["Zn", "4h", 0, 0.1954, 0.5], ["Zn", "4j", 0.5, 0, 0.1455], ["Zn", "8l", 0, 0.2926, 0.1444]], "relaxed_in": "r²SCAN", "starting_structure": "a calculated one from the Alexandria database"}, "ground_state": {"method": "r²SCAN", "program": "dft", "energy_above_hull_meV_per_atom": 18, "magnetic_order": "none"}, "notes_on_the_results": {"notes": ["The free electrons' plasma energy is 5.65 eV (6.8 along a, 5.7 along b and 4.0 along c). The plasmon is given for light polarised along a, where the crystal conducts best. That polarisation's ε₁ first rises through zero at 2.72 eV, but with an ε₂ of 7.9 that is too damped to count as a plasmon. The lowest zero that is sharp, or has little loss, is the plasmon at 13.79 eV.", "For light polarised along a, the ε₂ of the transitions between bands is already over 1 at 0.3 eV, the lowest energy that is looked at, so no onset is given. A clear window, in which it stays under 1 just above the plasmon, is looked for only where the plasmon lies under 5 eV.", "At 633 nm, by axis, ε is −9.5 + 9.2i along a, −5.0 + 20i along b and 1.2 + 19i along c. Depending on the polarisation, it reflects 68% along a, 59% along b and 51% along c, a contrast of 16 points by the unrounded values.", "The absorption of a small sphere of it in water has no strong, clear peak between 0.5 and 5 eV, but rises to 63 μm² per μm³ by 5 eV. The sphere's plasmon needs ε₁ near −3.5 and a small ε₂.", "From 1.10 eV to 3.75 eV, ε₁ is negative for one polarisation and positive for another. But to count as hyperbolic it has to be larger in size than ε₂ in both, and no such range is 0.05 eV wide. Within that stretch it comes nearest at 1.59 eV, where ε is −18 + 13i along a, −7.5 + 23i along b and 7.3 + 21i along c."]}, "run_times": {"this_property": ["r²SCAN single point with independent-particle optics (11 atoms, 384 k-points, 141 bands, k·p interpolation between the k-points): 2.3 min on 4 vCPUs (AMD EPYC)."]}}